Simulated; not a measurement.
{"formula": "Sc4Pt5Al", "space_group": "P4/mmm", "property": "optical response and colour of a metal", "method": {"name": "r²SCAN", "program": "dft", "known_error": "In our tests on 21 metals, its reflectance near 633 nm missed the measured one by 4 percentage points in the median, but by 19 to 28 in copper, TiN and AuAl₂, and in an earlier test by 38 in VN."}, "notes": ["The spectrum is that of independent particles, without local fields or spin–orbit coupling. The free electrons' damping isn't calculated, but taken as 0.1 eV. The transitions between bands are smeared by 0.1 eV, and their lifetimes, which would smooth peaks and dips, are left out.", "A reflectance is a flat surface's at normal incidence, and the colour is that of its mirror reflection in daylight. They and ε are means over polarisations. The film is free-standing and has that mean ε, and the sunlight is AM1.5G. The sphere is far smaller than the wavelength, and a value for a range is a mean over photon energy. The dip is the lowest clear local minimum from 390 to 750 nm, and its place is only rough.", "The lowest plasmon is taken as the first energy at which ε₁ rises through zero with an ε₂ under 2, or under 5 if that zero is sharp. The strongest peak of energy loss can lie far higher. Over 8 eV ε₁ often grazes zero, so the plasmon can be many eV wide, and another zero could have counted. Its energy hasn't been tested against measurement."], "structure": {"cell": {"a": 3.246, "c": 16.192}, "sites": [["Sc", "2g", 0, 0, 0.1037], ["Sc", "2g", 0, 0, 0.3099], ["Pt", "1c", 0.5, 0.5, 0], ["Pt", "2h", 0.5, 0.5, 0.2092], ["Pt", "2h", 0.5, 0.5, 0.4122], ["Al", "1b", 0, 0, 0.5]], "relaxed_in": "r²SCAN", "starting_structure": "a calculated one from the Alexandria database"}, "values": {"unscreened_plasma_energy_of_free_electrons_eV": 5.87, "least_unscreened_plasma_energy_over_polarisations_eV": 3.43, "polarisation_of_plasmon_and_onset": "across c", "lowest_plasmon_eV": 12.09, "interband_onset_eV": null, "reflectance_percent": {"450 nm": 34, "550 nm": 58, "633 nm": 58, "650 nm": 61}, "permittivity_at_633_nm": {"ε1": -5.7, "ε2": 9.8}, "dip_in_reflectance": {"wavelength_nm": 400, "reflectance_percent": 20}, "interband_ε2": {"0.5 eV": 62, "0.75 eV": 51, "1 eV": 20, "1.25 eV": 13, "1.5 eV": 12, "2 eV": 9.8, "3 eV": 3.9, "5 eV": 16}, "plasmonic_quality_−ε1/ε2_at_633_nm": 0.58, "colour_CIELAB": {"L*": 79, "a*": -4, "b*": 24, "C*": 24}, "sunlight_absorbed_by_an_opaque_piece_percent": 35, "daylight_through_a_10_nm_film_percent": 44, "width_of_hyperbolic_range_eV": 0.0, "absorption_of_a_small_sphere_in_water_um2_per_um3": {"400 to 700 nm": 31, "700 to 1350 nm": 5.4}, "mean_interband_ε2_from_800_to_2500_nm": 29}, "ground_state": {"method": "r²SCAN", "program": "dft", "energy_above_hull_meV_per_atom": 53, "magnetic_order": "none"}, "notes_on_the_results": {"notes": ["The free electrons' plasma energy is 5.87 eV (6.8 across c and 3.4 along c). The plasmon is given for light polarised across c, where the crystal conducts best. That polarisation's ε₁ first rises through zero at 2.89 eV, but with an ε₂ of 4.8 that is too damped to count as a plasmon. With such a loss a zero counts only if its width is under a fifth of its energy, and this one's width is 0.83 eV. The lowest zero that is sharp, or has little loss, is the plasmon at 12.09 eV.", "Up to 8 eV, the mean ε₂ of the transitions between bands has a local peak of 17 at 4.8 eV. For light polarised across c, the ε₂ of the transitions between bands is already over 1 at 0.3 eV, the lowest energy that is looked at, so no onset is given. A clear window, in which it stays under 1 just above the plasmon, is looked for only where the plasmon lies under 5 eV.", "At 633 nm, by axis, ε is −3.9 + 11i across c and −9.2 + 7.2i along c. Depending on the polarisation, it reflects 53% across c and 70% along c, a contrast of 18 points by the unrounded values.", "Between 0.5 and 5 eV, a small sphere of it in water absorbs with its most prominent peak at 2.48 eV, where its cross-section for each volume is 43 μm² per μm³ and ε is −2.3 + 4.3i for the polarisation that absorbs most. The sphere's plasmon needs ε₁ near −3.5 and a small ε₂.", "From 4.88 eV to 5.12 eV, ε₁ is negative for one polarisation and positive for another, and that is the widest of several such stretches. But to count as hyperbolic it has to be larger in size than ε₂ in both, and no such range is 0.05 eV wide. Within that stretch it comes nearest at 5.05 eV, where ε is −1.9 + 15i across c and 2.7 + 19i along c."]}, "run_times": {"this_property": ["r²SCAN single point with independent-particle optics (10 atoms, 507 k-points, 168 bands, k·p interpolation between the k-points): 2.0 min on 4 vCPUs (AMD EPYC)."]}}